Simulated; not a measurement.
{"formula": "Na10Co4O9", "space_group": "P-1", "property": "effective masses", "method": {"name": "r²SCAN+U without spin–orbit coupling or phonons, as the bare bands' conductivity masses, averaged over each edge's carriers at 300 K", "program": "The DFT code and BoltzTraP2 26.3.1"}, "notes": ["A carrier's mass is the harmonic mean over directions.", "The distance to the next band is the least at one k-point, among the states within 0.1 eV of the edge.", "The moments are held in their order, which a real crystal may have lost at 300 K. Another order, even of nearly the same energy, can halve or double a heavy mass.", "Values are capped at 50 mₑ. A heavier mass is only rough, and the interpolation's noise can make it far too light.", "These masses can depend strongly on the U, and with the same U two codes differed by a quarter in one of our tests. Real carriers in such a crystal may hop as small polarons, which are left out.", "The remaining notes are on the crystal's structure and ground state.", "In our tests on oxides, the gap in r²SCAN with a U missed measured ones by 0.5 eV on average, and was about as often too wide as too narrow.", "r²SCAN+U can choose the wrong magnetic order, or give one to a crystal that really has none."], "caution": "Some of these results are doubtful; see the notes after them.", "structure": {"cell": {"a": 8.343, "b": 8.37, "c": 11.277, "alpha": 86.58, "beta": 70.67, "gamma": 61.1}, "sites": [["Na", "2i", 0.0103, 0.1287, 0.355], ["Na", "2i", 0.1107, 0.7187, 0.8747], ["Na", "2i", 0.1401, 0.1744, 0.6169], ["Na", "2i", 0.1535, 0.3865, 0.3862], ["Na", "2i", 0.1739, 0.8434, 0.1296], ["Na", "2i", 0.2585, 0.4728, 0.6181], ["Na", "2i", 0.3451, 0.0818, 0.1273], ["Na", "2i", 0.3777, 0.3331, 0.864], ["Na", "2i", 0.4774, 0.9246, 0.3775], ["Na", "2i", 0.4974, 0.3856, 0.1083], ["Co", "2i", 0.0619, 0.5374, 0.1417], ["Co", "2i", 0.2419, 0.0368, 0.8502], ["Co", "2i", 0.2955, 0.6806, 0.3589], ["Co", "2i", 0.4214, 0.7496, 0.6477], ["O", "2i", 0.0592, 0.3427, 0.2252], ["O", "2i", 0.092, 0.667, 0.4734], ["O", "2i", 0.1582, 0.9368, 0.7468], ["O", "2i", 0.2038, 0.2575, 0.7807], ["O", "2i", 0.2536, 0.5667, 0.0253], ["O", "2i", 0.3112, 0.8712, 0.2729], ["O", "2i", 0.3577, 0.9246, 0.9625], ["O", "2i", 0.3954, 0.21, 0.4673], ["O", "2i", 0.4423, 0.532, 0.7154]], "relaxed_in": "r²SCAN+U (U = 2.3 eV on Co)", "starting_structure": "a measured one from the Crystallography Open Database"}, "values": {"electron_mass_mₑ": 0.66, "electron_masses_by_direction_mₑ": {"at 29° from [11−1]": 0.61, "at 17° from [1−10]": 0.66, "at 10° from [011]": 0.71}, "electron_density_of_states_mass_mₑ": 0.64, "effective_density_of_conduction_states_at_300_K_per_cm3": 1.3e+19, "distance_to_the_next_conduction_band_of_its_spin_eV": 0.06, "hole_mass_mₑ": "over 50", "hole_masses_by_direction_mₑ": {"at 2° from b": 48, "at 12° from the normal to the bc plane": "over 50", "at 9° from the normal to the ab plane": "over 50"}, "hole_density_of_states_mass_mₑ": 16, "effective_density_of_valence_states_at_300_K_per_cm3": 1.6e+21, "distance_to_the_next_valence_band_of_its_spin_eV": 0.0}, "ground_state": {"method": "r²SCAN+U", "program": "dft", "energy_above_hull_meV_per_atom": 0, "magnetic_order": "antiferromagnetic"}, "notes_on_the_results": {"notes": ["Holes: 47.8 mₑ at 2° from b, 99 at 12° from the normal to the bc plane and 280 at 9° from the normal to the ab plane, with a harmonic mean of 87. Their density-of-states mass, with all bands and valleys, is 15.8 mₑ. At the edge's own wavevector, the next band of its spin lies 0.01 eV lower. Among the states within 0.1 eV of the edge, that vertical distance falls to zero.", "The magnetic cell is twice as large as the crystal's primitive cell. That folds the bands, so the next band can be the same one, brought from another wavevector.", "The remaining notes are on the crystal's structure and ground state.", "The lowest calculated mixture of competing phases rests on the fitted energy of Co, with which that metal's compounds are usually off by 0.1 eV for each of its atoms, and seldom by over 0.3. Alloys and other metal-rich compounds of Co are left out in r²SCAN+U, and one of them might lower the mixture."], "on_the_method": {"known_error": "We have no test on magnets or on bands as narrow as its holes', whose masses depend strongly on the functional and the U, and whose real carriers often hop as small polarons."}}, "run_times": {"this_property": ["r²SCAN+U single point with band energies, 13 runs (92 atoms, 40 k-points, spin-polarised): from 2.5 min (bands at 1 k-point) to 21 min (bands at 108 k-points) on 16 vCPUs, summing to 2.3 h.", "BoltzTraP2, band interpolation and Boltzmann transport (92 atoms, 40 bands, 528 irreducible k-points): 59 s on 4 vCPUs (AMD EPYC).", "Together these used 37 vCPU-hours."]}}